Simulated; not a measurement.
{"formula": "Rb2LiNp2S6", "space_group": "C2/m", "property": "Bader charges", "method": {"name": "r²SCAN+rVV10, with Bader's analysis of the density", "program": "our DFT code", "known_error": "In our tests on over 100 crystals, our DFT code's and VASP's mean charges of an element differed by 0.01 e in the median, and by about 0.3 e at most, in perchlorates, where our DFT code's match a calculation with all the electrons."}, "notes": ["A Bader charge is not an oxidation state: in a salt it's usually smaller, and in an alloy it also counts how the atoms share the space.", "Our own script averages the atoms' charges, and gives any maximum of the density on a bond between two like atoms of a non-metal or metalloid to those atoms.", "The values leave out spin–orbit coupling.", "The remaining notes are on the crystal's structure and ground state.", "A partly filled 5f shell has several states in r²SCAN, and a calculation can end in one that is up to 0.1 eV per atom above the lowest, with another gap and another ranking of the magnetic orders.", "The ground state's moments on neptunium are the spins alone, without the orbital moments that spin–orbit coupling brings. The real moments on neptunium, and their order, may be quite different, or they may vanish.", "r²SCAN puts the filled 5f levels of neptunium too high and the empty ones too low, so the real gap may be much wider than r²SCAN's.", "r²SCAN+rVV10 can choose the wrong magnetic order, or give one to a crystal that really has none."], "structure": {"cell": {"a": 6.926, "b": 11.821, "c": 7.935, "beta": 105.5}, "sites": [["Rb", "4g", 0, 0.1581, 0], ["Li", "2c", 0, 0, 0.5], ["Np", "4h", 0, 0.3326, 0.5], ["S", "4i", 0.2912, 0, 0.3187], ["S", "8j", 0.2306, 0.1753, 0.6866]], "relaxed_in": "r²SCAN+rVV10", "starting_structure": "a calculated one from the Alexandria database"}, "values": {"mean_charges_e": {"Rb": 0.82, "Li": 0.91, "Np": 2.04, "S": -1.11}, "mean_basin_volumes_Å3": {"Rb": 28.3, "Li": 4.2, "Np": 18.6, "S": 33.5}}, "ground_state": {"method": "r²SCAN+rVV10", "program": "our DFT code", "energy_above_hull_meV_per_atom": 82, "magnetic_order": "antiferromagnetic"}, "notes_on_the_results": {"notes": ["The basins leave out 4% of the cell, where the density is under 0.001 electrons per bohr³."]}, "run_times": {"this_property": ["Our DFT code, r²SCAN+rVV10 single point with Bader charges (22 atoms, 72 k-points, spin-polarised): 10 min on 16 vCPUs (Intel Xeon)."]}}